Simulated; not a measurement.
{"formula": "K5CuO2Se", "space_group": "P4/mmm", "property": "effective masses", "method": {"name": "r²SCAN+rVV10 without spin–orbit coupling or phonons, as the bare bands' conductivity masses, averaged over each edge's carriers at 300 K", "program": "The DFT code and BoltzTraP2 26.3.1"}, "notes": ["A carrier's mass is the harmonic mean over directions.", "The distance to the next band is the least at one k-point, among the states within 0.1 eV of the edge.", "The remaining notes are on the crystal's structure and ground state.", "r²SCAN+rVV10 puts Cu's and Ag's filled d levels too high, so such a compound's gap is typically 0.6 to 1.1 eV too narrow, and can close."], "caution": "Some of these results are doubtful; see the notes after them.", "values": {"electron_mass_mₑ": 1.3, "electron_masses_by_direction_mₑ": {"in the ab plane": 1.3, "along c": 1.2}, "electron_density_of_states_mass_mₑ": 2.3, "effective_density_of_conduction_states_at_300_K_per_cm3": 8.5e+19, "conduction_bottom_at": "X", "distance_to_the_next_conduction_band_eV": 1.52, "hole_mass_mₑ": 4.9, "hole_masses_by_direction_mₑ": {"in the ab plane": 3.6, "along c": 19}, "hole_density_of_states_mass_mₑ": 9.6, "effective_density_of_valence_states_at_300_K_per_cm3": 7.5e+20, "valence_top_at": "Z", "distance_to_the_next_valence_band_eV": 0.0}, "structure": {"cell": {"a": 5.233, "c": 8.752}, "sites": [["K", "1a", 0, 0, 0], ["K", "4i", 0, 0.5, 0.2561], ["Cu", "1b", 0, 0, 0.5], ["O", "2g", 0, 0, 0.2966], ["Se", "1c", 0.5, 0.5, 0]], "relaxed_in": "r²SCAN+rVV10", "starting_structure": "a calculated one, made by putting other elements into a structure from the Materials Project or the Crystallography Open Database and relaxing it with the learned potential PET-OMat"}, "ground_state": {"method": "r²SCAN+rVV10", "program": "dft", "energy_above_hull_meV_per_atom": 0, "magnetic_order": "none"}, "notes_on_the_results": {"notes": ["Two bands meet at the valence top, to within 5 meV.", "HSE06 puts the conduction bottom at Γ, so the electrons' masses may differ from these.", "With spin–orbit coupling the conduction bottom is at Γ, so the electrons' masses may differ from these.", "The gap of these bands, 1.41 eV, is well under HSE06's with spin–orbit coupling, 2.60, so their edges may be other states than the real ones, or have other shapes."], "on_the_method": {"known_error": "We have no test on bands as narrow as its holes', whose masses depend strongly on the functional, and whose real carriers often hop as small polarons."}}, "run_times": {"this_property": ["r²SCAN+rVV10 single point with band energies, 2 runs (9 atoms, 36 k-points): 6 s (bands at 3 k-points) and 9 s (bands at 32 k-points) on 4 vCPUs (Intel Xeon).", "r²SCAN+rVV10 single point with band energies, 4 runs (9 atoms, 36 k-points): from 7 s (bands at 160 k-points) to 10 s (bands at 320 k-points) on 16 vCPUs (AMD EPYC), summing to 35 s.", "BoltzTraP2, band interpolation and Boltzmann transport (9 atoms, 3 bands, 408 irreducible k-points): 9 s on 4 vCPUs (Intel Xeon).", "Together these used 11 vCPU-minutes."]}}